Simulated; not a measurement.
{"material": "amorphous Hf₀.₉La₀.₁O₁.₉₅ on GaAs", "family": "amorphous insulators on silicon, germanium and other cubic channels", "design": {"channel": "GaAs", "host": "Hf", "guest": "La", "share": 0.1, "nitrogen": 0}, "what": "one cell of amorphous Hf₀.₉La₀.₁O₁.₉₅", "formula": "Hf32La4O70", "method": "Quenched from the melt with the learned potential PET-MAD, which also gave the vibrations, and relaxed with its cell in r²SCAN (our DFT code). The gap with vibrations is from one snapshot, so its difference from the gap at rest is noisy. A gap is at Γ. It passes over one filled level for every 20 anions, and up to as many empty ones that are spread over fewer than ten atoms. The optical permittivity is from r²SCAN in VASP.", "check_against_measurements": {"summary": "This method failed its check, against internal photoemission from one group on 12 channels and photoemission from seven groups on silicon. Between channels, a change in the insulator's conduction edge over the channel's valence edge was 0.68 eV off (root mean square), where 0.5 was allowed and predicting no change gives 0.70. A change of insulator was 0.69 eV off for electrons, against 0.64, and 0.87 for holes, against 0.92. Without silica, both were about twice as far off as predicting no change. Against internal photoemission, the conduction edges of insulators other than silica lay 0.5 eV too low on silicon, on average, and 0.5 eV too high on germanium. Barriers for holes were 0.7 eV too high on average, and Al₂O₃'s and HfO₂'s on silicon 0.9 to 2.3 eV too high. Nine of the alloy channels weren't compared, SiGe among them. The channel's gap, which the barrier for electrons subtracts, is unchecked, as are the density, the permittivity and the bonds.", "properties": {}}, "caveats": ["By our own rule, a cell is partly crystallised if its cations' strongest Bragg peak is over half a perfect crystal's. Glassy ones have 0.15 to 0.4 of it, and some lie between.", "The hybrid's gaps of these glasses can miss those of real films by about 2 eV either way. Silica's is 9.9 eV against a measured 8.9 (Afanas'ev and Stesmans, 2000)."], "quench_ps": 13.8, "partly_crystallised": false, "density_g_cm3": 9.006, "optical_permittivity_zz": 4.22, "gap_ev": {"r2scan": 4.722, "hse06": 5.843, "dielectric_dependent_pbe0": 6.478, "dielectric_dependent_pbe0_with_vibrations": 6.208}, "cations": {"Hf": {"anions_around": 6.531, "median_bond_angstrom": 2.11}, "La": {"anions_around": 7.75, "median_bond_angstrom": 2.487}}, "largest_force_left_ev_angstrom": 0.02, "structure_from_learned_potential": {"lattice_angstrom": [[11.173, 0.0, 0.0], [0.0, 11.173, 0.0], [0.0, 0.0, 11.173]], "sites_fractional": [["O", 0.2946, 0.2387, 0.6203], ["Hf", 0.417, 0.4896, 0.3229], ["Hf", 0.3309, 0.9274, 0.5984], ["La", 0.9771, 0.5822, 0.9284], ["Hf", 0.5343, 0.5193, 0.6002], ["Hf", 0.2434, 0.4002, 0.7172], ["O", 0.003, 0.8088, 0.2588], ["O", 0.42, 0.0411, 0.928], ["O", 0.5933, 0.8821, 0.9355], ["O", 0.1813, 0.3938, 0.1544], ["O", 0.0061, 0.0514, 0.4686], ["O", 0.7251, 0.3553, 0.1759], ["O", 0.2565, 0.3105, 0.8951], ["Hf", 0.9828, 0.2532, 0.8308], ["O", 0.4702, 0.0499, 0.6214], ["Hf", 0.7324, 0.1606, 0.0821], ["Hf", 0.3696, 0.1918, 0.2753], ["Hf", 0.1385, 0.4058, 0.3318], ["Hf", 0.4495, 0.9295, 0.0757], ["Hf", 0.2337, 0.651, 0.4994], ["O", 0.687, 0.8721, 0.7126], ["O", 0.8821, 0.5865, 0.5594], ["O", 0.6993, 0.5346, 0.6814], ["O", 0.7654, 0.4346, 0.3987], ["O", 0.421, 0.4074, 0.6752], ["Hf", 0.8065, 0.4156, 0.5773], ["Hf", 0.9071, 0.9114, 0.1465], ["O", 0.8105, 0.2294, 0.4817], ["O", 0.806, 0.7793, 0.0452], ["La", 0.1132, 0.2054, 0.0963], ["O", 0.6161, 0.6843, 0.5354], ["O", 0.8043, 0.6477, 0.2858], ["O", 0.5326, 0.1712, 0.4133], ["O", 0.0999, 0.7605, 0.4632], ["O", 0.4287, 0.866, 0.7445], ["Hf", 0.1916, 0.7908, 0.0361], ["O", 0.1861, 0.5057, 0.5846], ["Hf", 0.8649, 0.4731, 0.239], ["Hf", 0.6551, 0.2993, 0.3507], ["O", 0.9155, 0.8912, 0.7789], ["O", 0.2597, 0.5485, 0.8386], ["O", 0.594, 0.9066, 0.4437], ["O", 0.3109, 0.3418, 0.3692], ["Hf", 0.411, 0.2271, 0.9346], ["Hf", 0.6902, 0.2703, 0.816], ["O", 0.6419, 0.3238, 0.6333], ["O", 0.5967, 0.0459, 0.1128], ["O", 0.0389, 0.3925, 0.9265], ["O", 0.0706, 0.277, 0.4522], ["Hf", 0.9399, 0.1798, 0.3631], ["O", 0.2701, 0.7499, 0.6457], ["O", 0.7393, 0.1451, 0.2738], ["O", 0.51, 0.3344, 0.2352], ["O", 0.2554, 0.0493, 0.4849], ["O", 0.5371, 0.8299, 0.2161], ["O", 0.5315, 0.4043, 0.4553], ["O", 0.4442, 0.4114, 0.9506], ["Hf", 0.5409, 0.9988, 0.7886], ["O", 0.5572, 0.6166, 0.2914], ["Hf", 0.942, 0.7044, 0.4038], ["Hf", 0.7605, 0.716, 0.6331], ["O", 0.512, 0.2022, 0.7782], ["O", 0.9882, 0.1012, 0.7046], ["O", 0.0058, 0.5351, 0.345], ["Hf", 0.2715, 0.4704, 0.0153], ["O", 0.4015, 0.5101, 0.1394], ["O", 0.8767, 0.5356, 0.0789], ["O", 0.7543, 0.8913, 0.2469], ["O", 0.5955, 0.2468, 0.9949], ["O", 0.0727, 0.1153, 0.9173], ["O", 0.8496, 0.3282, 0.7288], ["Hf", 0.1306, 0.15, 0.5843], ["Hf", 0.0703, 0.9616, 0.8258], ["Hf", 0.5101, 0.756, 0.4037], ["O", 0.8164, 0.0126, 0.0144], ["O", 0.4294, 0.0236, 0.2575], ["O", 0.3433, 0.8223, 0.4378], ["O", 0.7858, 0.6918, 0.826], ["O", 0.2722, 0.9098, 0.1399], ["O", 0.0944, 0.3007, 0.6964], ["O", 0.1784, 0.8085, 0.8571], ["O", 0.7102, 0.0839, 0.7909], ["O", 0.8282, 0.2369, 0.9418], ["O", 0.1969, 0.1468, 0.2717], ["Hf", 0.7693, 0.8798, 0.8931], ["Hf", 0.6859, 0.724, 0.177], ["Hf", 0.3401, 0.7181, 0.808], ["La", 0.1707, 0.9407, 0.3319], ["O", 0.3466, 0.2085, 0.0995], ["O", 0.9691, 0.0696, 0.2132], ["O", 0.615, 0.6075, 0.0475], ["O", 0.4157, 0.6026, 0.4834], ["O", 0.85, 0.8179, 0.5164], ["O", 0.2462, 0.561, 0.3359], ["Hf", 0.4722, 0.2338, 0.5918], ["Hf", 0.6395, 0.5989, 0.8676], ["O", 0.1944, 0.9979, 0.6968], ["O", 0.0385, 0.8871, 0.0136], ["Hf", 0.5672, 0.4274, 0.0784], ["O", 0.6776, 0.435, 0.9041], ["Hf", 0.6088, 0.0041, 0.298], ["La", 0.8255, 0.015, 0.6083], ["O", 0.4967, 0.6243, 0.7647], ["O", 0.9752, 0.3217, 0.2456], ["O", 0.3721, 0.7749, 0.9826], ["O", 0.1571, 0.6173, 0.0463]]}, "structure_after_r2scan": {"lattice_angstrom": [[11.199, 0.303, 0.647], [0.303, 11.016, -0.009], [0.647, -0.009, 11.086]], "sites_fractional": [["O", 0.3033, 0.2333, 0.6488], ["Hf", 0.4038, 0.4698, 0.341], ["Hf", 0.3767, 0.924, 0.5742], ["La", 0.9895, 0.6218, 0.9127], ["Hf", 0.5435, 0.51, 0.6062], ["Hf", 0.229, 0.4047, 0.7441], ["O", 0.0258, 0.8038, 0.2252], ["O", 0.4253, 0.0382, 0.9388], ["O", 0.5966, 0.8561, 0.9311], ["O", 0.1733, 0.3894, 0.1548], ["O", 0.0359, 0.0662, 0.4826], ["O", 0.7155, 0.3537, 0.1706], ["O", 0.2581, 0.3171, 0.9198], ["Hf", 0.9767, 0.2692, 0.8225], ["O", 0.4925, 0.0545, 0.6237], ["Hf", 0.7205, 0.1615, 0.0722], ["Hf", 0.3606, 0.1792, 0.3021], ["Hf", 0.1306, 0.3969, 0.334], ["Hf", 0.452, 0.9171, 0.0776], ["Hf", 0.2262, 0.6568, 0.518], ["O", 0.6977, 0.8803, 0.7012], ["O", 0.8899, 0.59, 0.531], ["O", 0.7092, 0.5405, 0.673], ["O", 0.7619, 0.4131, 0.3972], ["O", 0.4096, 0.4158, 0.6846], ["Hf", 0.8321, 0.4149, 0.5574], ["Hf", 0.9107, 0.9287, 0.1491], ["O", 0.7969, 0.1793, 0.467], ["O", 0.8413, 0.7884, 0.027], ["La", 0.1295, 0.1876, 0.0965], ["O", 0.6157, 0.6732, 0.5189], ["O", 0.7972, 0.6455, 0.2932], ["O", 0.5241, 0.1536, 0.4038], ["O", 0.0923, 0.7578, 0.4556], ["O", 0.4376, 0.8676, 0.7393], ["Hf", 0.1794, 0.8021, 0.0527], ["O", 0.1702, 0.5419, 0.6425], ["Hf", 0.8575, 0.4654, 0.2286], ["Hf", 0.6495, 0.2843, 0.3427], ["O", 0.9359, 0.8891, 0.7842], ["O", 0.2636, 0.5568, 0.8561], ["O", 0.5398, 0.8929, 0.4465], ["O", 0.2958, 0.3317, 0.4002], ["Hf", 0.415, 0.2315, 0.9543], ["Hf", 0.6861, 0.2774, 0.8133], ["O", 0.6399, 0.3371, 0.6363], ["O", 0.5975, 0.0285, 0.1051], ["O", 0.0425, 0.4252, 0.8752], ["O", 0.9938, 0.3388, 0.465], ["Hf", 0.9556, 0.1841, 0.369], ["O", 0.2874, 0.7658, 0.6415], ["O", 0.7247, 0.128, 0.2524], ["O", 0.4971, 0.3196, 0.2409], ["O", 0.2905, 0.0584, 0.4701], ["O", 0.5517, 0.806, 0.2113], ["O", 0.5218, 0.3795, 0.4651], ["O", 0.4412, 0.4162, 0.9722], ["Hf", 0.5438, 0.9962, 0.7852], ["O", 0.5616, 0.5651, 0.2775], ["Hf", 0.9505, 0.6999, 0.3762], ["Hf", 0.7536, 0.7179, 0.6098], ["O", 0.5163, 0.2042, 0.7854], ["O", 0.9991, 0.1026, 0.7139], ["O", 0.0014, 0.5317, 0.3039], ["Hf", 0.2699, 0.4868, 0.0327], ["O", 0.3834, 0.5194, 0.1631], ["O", 0.8475, 0.5561, 0.0759], ["O", 0.7569, 0.8782, 0.2438], ["O", 0.5881, 0.2508, 0.9981], ["O", 0.0777, 0.1446, 0.9073], ["O", 0.8463, 0.3095, 0.707], ["Hf", 0.1564, 0.1431, 0.5981], ["Hf", 0.0772, 0.9741, 0.8304], ["Hf", 0.5107, 0.7228, 0.3841], ["O", 0.8313, 0.0182, 0.0122], ["O", 0.4218, 0.0059, 0.2549], ["O", 0.3381, 0.8018, 0.4193], ["O", 0.7916, 0.6986, 0.8091], ["O", 0.2634, 0.922, 0.1451], ["O", 0.0976, 0.3061, 0.6764], ["O", 0.1643, 0.7996, 0.8671], ["O", 0.7127, 0.0738, 0.814], ["O", 0.8214, 0.2497, 0.9341], ["O", 0.1631, 0.1922, 0.3102], ["Hf", 0.7742, 0.892, 0.8868], ["Hf", 0.7217, 0.7096, 0.1512], ["Hf", 0.3367, 0.7224, 0.8065], ["La", 0.1748, 0.9315, 0.346], ["O", 0.3407, 0.193, 0.1228], ["O", 0.9867, 0.0552, 0.237], ["O", 0.6119, 0.6203, 0.0425], ["O", 0.4122, 0.5886, 0.4869], ["O", 0.8476, 0.8243, 0.492], ["O", 0.2271, 0.5447, 0.3686], ["Hf", 0.4765, 0.24, 0.6018], ["Hf", 0.6409, 0.6134, 0.8602], ["O", 0.2153, 0.9992, 0.6933], ["O", 0.0585, 0.9382, 0.019], ["Hf", 0.5608, 0.4458, 0.0916], ["O", 0.666, 0.4418, 0.8986], ["Hf", 0.5983, 0.9888, 0.2929], ["La", 0.8487, 0.0175, 0.6094], ["O", 0.5005, 0.6244, 0.7638], ["O", 0.9603, 0.3053, 0.2262], ["O", 0.3599, 0.7733, 0.9827], ["O", 0.139, 0.6288, 0.0609]]}, "run_times": ["r²SCAN and HSE06 on the channel's crystal in our DFT code (8 atoms): 46 s on 16 vCPUs (Intel Xeon).", "melt, quench and vibrations of the glass with PET-MAD, 6 runs (106 atoms): 1,339 to 1,938 s each on 4 vCPUs (AMD EPYC).", "r²SCAN relaxation of the glass in our DFT code, 6 runs (106 atoms): 173 to 441 s each on 16 vCPUs (AMD EPYC, Intel Xeon).", "levels of the glass in our DFT code, once with HSE06 and twice with dielectric-dependent PBE0, 6 runs (106 atoms): 516 to 2,639 s each on 16 vCPUs (AMD EPYC, Intel Xeon).", "melt and quench of the insulator on the channel with PET-MAD, 10 runs (224 atoms): 978 to 1,154 s each on 16 vCPUs (AMD EPYC, Intel Xeon).", "r²SCAN relaxation of the stack in our DFT code, 10 runs (224 atoms): 276 to 639 s each on 16 vCPUs (AMD EPYC, Intel Xeon)."]}